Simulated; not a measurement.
{"stack_from_the_bottom_up": "W(110) | NiAl(110)", "subject": "The electrical resistance and the adhesion of a clean, sharp join of two conductors, as at the floor of a via in a chip's wiring.", "series": ["Sharp joins with W(110) (what changes is the other conductor, and with it the match of the lattices)", "Sharp joins with NiAl(110) (what changes is the other conductor, and with it the match of the lattices)"], "method": {"structure": "Plane-wave PAW r²SCAN in our DFT code, at 0 K, with a smooth cutoff centred on 480 eV and no spin–orbit coupling. The slab has 70 atoms and 44 Å², with vacuum beyond it and a dipole correction. Its crystals share one plane lattice, at which each bulk was relaxed along the normal. Each lead's outer planes keep that bulk's spacing, and the upper ones move as one block. The rest was relaxed with 18 k-points in the plane and 0.2 eV of Gaussian smearing, without spin.", "search": "The learned potentials PET-MAD-XS and PET-MAD proposed forms, in 360 relaxations and short anneals. Those varied each crystal's translation and twin, and the number of each lead's atoms at its face (by whole formula units), which come from or go to its bulk. 2 of 2 independent searches ended within 0.01 J/m² of PET-MAD's lowest. r²SCAN relaxed 1 form, and the lowest that kept both leads' crystals whole is given. The faces, their terminations and orientation, and the repeat were chosen, and not searched. The interfaces were kept sharp, so mixing and reaction weren't tried.", "resistance": "Landauer transmission at zero bias between two semi-infinite perfect crystals, from plane-wave PAW DFT in our DFT code, in r²SCAN, PBEsol, LAK (the meta-GGA of Lebeda, Aschebrock and Kümmel) and PBEsol+SOC (with spin–orbit coupling), all on one structure. The junction's potential comes from a slab of 140 atoms, with about 15 Å or more of each crystal, k-points that span 38 Å or more, a Gaussian smearing of 0.1 eV and no search for lower electronic states. Each crystal's potential comes from a bulk run of its own. The plane waves fade out smoothly around 480 eV in r²SCAN, 360 eV in PBEsol, 570 eV in LAK and 360 eV in PBEsol+SOC. The conductance per area, G, is averaged over the electrons' energies at 300 K, with the atoms at rest, and is summed over 110 inequivalent k-points in r²SCAN, on a fixed mesh of 18×12. With G₁ and G₂ the perfect crystals' ballistic conductances, the specific resistance is 1/G − (1/G₁ + 1/G₂)/2, a formula that takes the arriving electrons' directions to be randomised. 1 fΩ m² is 10⁻¹⁵ Ω m².", "adhesion": "The work of adhesion parts two materials. A bare lead is left with a perfect, pure face, for which any atoms come from or go to its bulk. Each half keeps the stack's plane lattice, and was shaken and relaxed by r²SCAN, with no search for reconstructions. The energies are single points with 40 k-points and 0.15 eV of smearing, extrapolated to none, each with a search for lower electronic states, which tries other magnetic orders in r²SCAN only. PBEsol and RPBE use r²SCAN's structures, scaled evenly to their own mean volume of the two leads."}, "checks_and_errors": {"resistance": "This method missed its lab check. On sharp joins of 27 pairs of elemental metals, the main method differed from the resistances measured in cold, mostly sputtered multilayers by a factor of 1.8 on average, with 16 too high, and several off by over threefold. A magnet counted by a quarter of the sum of its two spins' resistances. Without the 4 pairs that mix most in those samples the mean factor was 1.6. Where two pairs' measurements differ by over 75%, it ordered them rightly 83% of the time. Through a layer of h-BN it was many orders of magnitude under the one measurement, whose transferred sheet may not have been in clean contact. We found no usable measurement for a conducting liner, a residue or a compound's join. As a second code, SIESTA with TBtrans repeated 88 of our smaller junctions in PBEsol, on the same structures and by the same formula. Of those, 53 had a liner or residue, and 81 were drawn at random. It gave no result on 2 more. It hadn't finished 2 more. Our DFT code's whole resistance differed from SIESTA's by a median 1.9%, and by at most 17%.", "adhesion": "Works of adhesion missed our lab check, on 12 similar pairs, nearly all with Cu. Clean cells at 0 K differed from the measurements, most of which were made hot, by 99% of their size on average (10 too high).", "our_tests_of_these_stacks": "In 12 stacks, longer leads with refined k-points moved the resistance by under 4%, but by 9% through graphene. In eight, denser k-points moved the work by under 1%. Relaxing 4 Å more of each lead moved the work by up to 3%, and the resistance by up to 4% in six joins and by 5, 9 and 21% through three crystalline films. In 12 joins drawn at random, a search of twice the effort from another seed found a form over 0.01 J/m² lower once, by 0.02 J/m². Another orientation can change both values far more. ", "limits": "A real join is often rough, mixed or contaminated. A small repeat has no widely spaced misfit dislocations, and fixes the crystals' orientation and strain."}, "layers_in_r²SCAN": {"lower W": {"crystal": "bcc", "surface_cells": 6, "principal_strains_in_the_plane_percent": [2.2, 2.2], "strain_along_the_normal_percent": -1.8}, "upper NiAl": {"crystal": "CsCl type", "surface_cells": 4, "principal_strains_in_the_plane_percent": [-2.1, -2.1], "strain_along_the_normal_percent": 1.3, "least_angle_between_its_closest_rows_and_those_of_the_crystal_below_deg": 16}, "atoms_added_to_the_lower_and_the_upper_lead's_perfect_face": [0, 0]}, "resistance": {"by_method": {"r²SCAN": {"specific_resistance_fOhm_m2": 2.55, "conductance_per_fOhm_m2": 0.2729, "perfect_crystal's_ballistic_conductance_per_fOhm_m2": {"lower W": 0.784, "upper NiAl": 1.05}, "percent_of_channels_reflected": {"lower W": 65.2, "upper NiAl": 74.1}, "percent_that_must_reflect_for_want_of_a_channel_at_the_same_wavevector_of_this_cell": {"lower W": 7.0, "upper NiAl": 31.0}, "change_in_the_resistance_on_every_other_k_point_percent": -1.8}, "PBEsol": {"specific_resistance_fOhm_m2": 2.39, "conductance_per_fOhm_m2": 0.2907, "perfect_crystal's_ballistic_conductance_per_fOhm_m2": {"lower W": 0.868, "upper NiAl": 1.06}, "percent_of_channels_reflected": {"lower W": 66.5, "upper NiAl": 72.5}, "percent_that_must_reflect_for_want_of_a_channel_at_the_same_wavevector_of_this_cell": {"lower W": 10.0, "upper NiAl": 26.0}, "program's_estimate_of_the_k_sum's_error_in_the_conductance_percent": 0.8}, "LAK": {"specific_resistance_fOhm_m2": 2.8, "conductance_per_fOhm_m2": 0.2504, "perfect_crystal's_ballistic_conductance_per_fOhm_m2": {"lower W": 0.694, "upper NiAl": 1.05}, "percent_of_channels_reflected": {"lower W": 63.9, "upper NiAl": 76.2}, "percent_that_must_reflect_for_want_of_a_channel_at_the_same_wavevector_of_this_cell": {"lower W": 3.0, "upper NiAl": 36.0}, "change_in_the_resistance_on_every_other_k_point_percent": -3.4}, "PBEsol+SOC": {"specific_resistance_fOhm_m2": 2.71, "conductance_per_fOhm_m2": 0.2578, "perfect_crystal's_ballistic_conductance_per_fOhm_m2": {"lower W": 0.72, "upper NiAl": 1.05}, "percent_of_channels_reflected": {"lower W": 64.2, "upper NiAl": 75.6}, "percent_that_must_reflect_for_want_of_a_channel_at_the_same_wavevector_of_this_cell": {"lower W": 6.0, "upper NiAl": 36.0}, "program's_estimate_of_the_k_sum's_error_in_the_conductance_percent": 0.9}}, "range_across_methods_as_percent_of_their_mean": 15.6, "what_it_adds_to_a_via_of_10_by_10_nm_in_r²SCAN_ohm": 25.5, "specific_resistance_if_the_join_scattered_every_electron_at_random_from_r²SCAN's_leads_fOhm_m2": 1.11}, "adhesion": {"lower W | upper NiAl": {"work_of_adhesion_J_m2": {"r²SCAN": 4.01, "PBEsol": 4.16, "RPBE": 3.4}, "work_functions_of_the_parted_faces_in_r²SCAN_eV": {"lower half": 4.71, "upper half": 4.81}}}, "with_copper_for_comparison": {"Cu(111) | W(110)": {"specific_resistance_fOhm_m2": {"r²SCAN": 3.02, "PBEsol": 2.52, "LAK": 4.1, "PBEsol+SOC": 2.96}, "work_of_adhesion_J_m2": {"r²SCAN": 3.84, "PBEsol": 4.06, "RPBE": 3.1}}, "Cu(111) | NiAl(110)": {"specific_resistance_fOhm_m2": {"r²SCAN": 0.364, "PBEsol": 0.358, "LAK": 0.374}, "work_of_adhesion_J_m2": {"r²SCAN": 2.78, "PBEsol": 2.93, "RPBE": 2.12}}}, "bonds_and_charges_in_r²SCAN": {"lower W | upper NiAl": {"spacing_of_the_two_first_layers_A": 2.28, "their_ranges_of_heights_A": [0.02, 0.06], "pairs_of_the_two_materials": {"W-Al": {"shortest_A": 2.69, "within_3.19_A": {"per_nm2": 18.0, "mean_A": 2.69}}, "W-Ni": {"shortest_A": 2.58, "within_3.3_A": {"per_nm2": 27.0, "mean_A": 2.83}}}, "atoms_at_the_interface": {"lower W": {"W": {"atoms": 6, "mean_bader_charge_e": -0.15}}, "upper NiAl": {"Ni": {"atoms": 4, "mean_bader_charge_e": -1.62}, "Al": {"atoms": 4, "mean_bader_charge_e": 1.91}}}}, "the leads' deeper relaxed planes": {"lower W": {"W": {"atoms": 12, "mean_bader_charge_e": 0.01}}, "upper NiAl": {"Ni": {"atoms": 8, "mean_bader_charge_e": -2.04}, "Al": {"atoms": 8, "mean_bader_charge_e": 2.0}}}, "net_bader_charge_e_per_nm2": {"lower W": -2.0, "upper NiAl": 2.0}}, "structure": {"about": "The relaxed slab. Its first 12 atoms and its next 16 are perfect crystal, which the lower and the upper lead continue.", "cell_A": [[5.6082, 0.0, 0.0], [0.0, 7.9312, 0.0], [0.0, 0.0, 33.0]], "atoms_A": [["W", 3.739, 5.287, 8.701], ["W", 2.804, 0.0, 8.701], ["W", 1.869, 2.644, 8.701], ["W", 0.935, 5.287, 8.701], ["W", 0.0, 0.0, 8.701], ["W", 4.673, 2.644, 8.701], ["W", 4.673, 6.609, 6.5], ["W", 3.739, 1.322, 6.5], ["W", 2.804, 3.966, 6.5], ["W", 1.869, 6.609, 6.5], ["W", 0.935, 1.322, 6.5], ["W", 0.0, 3.966, 6.5], ["Ni", 2.806, 0.004, 23.723], ["Ni", 2.806, 3.969, 23.723], ["Ni", 0.002, 0.004, 23.723], ["Ni", 0.002, 3.969, 23.723], ["Al", 1.404, 5.952, 23.723], ["Al", 1.404, 1.986, 23.723], ["Al", 4.208, 5.952, 23.723], ["Al", 4.208, 1.986, 23.723], ["Ni", 2.806, 5.952, 25.775], ["Ni", 2.806, 1.986, 25.775], ["Ni", 0.002, 5.952, 25.775], ["Ni", 0.002, 1.986, 25.775], ["Al", 1.404, 3.969, 25.775], ["Al", 1.404, 0.004, 25.775], ["Al", 4.208, 3.969, 25.775], ["Al", 4.208, 0.004, 25.775], ["W", 0.998, 1.348, 15.28], ["W", 0.001, 3.965, 15.299], ["W", 4.61, 6.583, 15.28], ["W", 3.802, 1.348, 15.28], ["W", 2.805, 3.965, 15.299], ["W", 1.806, 6.583, 15.28], ["W", 1.871, 2.642, 13.108], ["W", 0.933, 5.289, 13.108], ["W", 0.0, 0.0, 13.105], ["W", 4.675, 2.642, 13.108], ["W", 3.737, 5.289, 13.108], ["W", 2.804, 0.0, 13.105], ["W", 2.804, 3.966, 10.906], ["W", 1.872, 6.609, 10.912], ["W", 0.932, 1.322, 10.912], ["W", 0.0, 3.966, 10.906], ["W", 4.676, 6.609, 10.912], ["W", 3.736, 1.322, 10.912], ["Ni", 2.86, 5.915, 17.541], ["Ni", 2.752, 2.021, 17.541], ["Ni", 0.056, 5.915, 17.541], ["Ni", 5.556, 2.021, 17.541], ["Al", 1.404, 3.968, 17.599], ["Al", 1.405, 0.002, 17.579], ["Al", 4.208, 3.968, 17.599], ["Al", 4.209, 0.002, 17.579], ["Ni", 2.806, 3.968, 19.627], ["Ni", 2.806, 0.003, 19.615], ["Ni", 0.002, 3.968, 19.627], ["Ni", 0.002, 0.003, 19.615], ["Al", 1.389, 1.982, 19.618], ["Al", 1.419, 5.955, 19.619], ["Al", 4.193, 1.982, 19.618], ["Al", 4.223, 5.955, 19.619], ["Ni", 2.804, 1.993, 21.682], ["Ni", 2.808, 5.946, 21.682], ["Ni", 0.0, 1.993, 21.682], ["Ni", 0.004, 5.946, 21.682], ["Al", 1.404, 0.003, 21.669], ["Al", 1.404, 3.969, 21.676], ["Al", 4.208, 0.003, 21.669], ["Al", 4.208, 3.969, 21.676]]}, "run_times": ["r²SCAN relaxation of a bulk crystal, in our DFT code (1 atoms): 6 s on 16 vCPUs (AMD EPYC).", "r²SCAN relaxation of a bulk crystal, in our DFT code (2 atoms): 6 s on 8 vCPUs (AMD EPYC).", "r²SCAN relaxation of the bulk crystals on their common plane lattice, in our DFT code (2 atoms): 42 s on 16 vCPUs (AMD EPYC).", "search for the stack's forms with the learned potentials PET-MAD-XS and PET-MAD, 2 runs (70 atoms): 312 to 356 s each on 16 vCPUs (AMD EPYC).", "r²SCAN relaxation of the stack, in our DFT code (70 atoms): 16 s on one H200.", "r²SCAN single point, in our DFT code, 2 runs (40 to 70 atoms): 20 to 51 s each on one H200.", "r²SCAN relaxation of one of the parted halves, in our DFT code, 2 runs (30 to 40 atoms): 42 to 50 s each on 16 vCPUs (AMD EPYC).", "r²SCAN single point, in our DFT code (30 atoms): 740 s on 16 vCPUs (AMD EPYC).", "PBEsol relaxation of a bulk crystal, in our DFT code (1 atoms): 9 s on 16 vCPUs (AMD EPYC).", "PBEsol relaxation of a bulk crystal, in our DFT code (2 atoms): 8 s on 8 vCPUs (AMD EPYC).", "PBEsol single point, in our DFT code (30 atoms): 187 s on 16 vCPUs (AMD EPYC).", "RPBE relaxation of a bulk crystal, in our DFT code (1 atoms): 6 s on 16 vCPUs (AMD EPYC).", "RPBE relaxation of a bulk crystal, in our DFT code (2 atoms): 11 s on 8 vCPUs (AMD EPYC).", "RPBE single point, in our DFT code (30 atoms): 178 s on 16 vCPUs (AMD EPYC).", "PBEsol single point, in our DFT code, 2 runs (40 to 70 atoms): 14 to 24 s each on one H200.", "RPBE single point, in our DFT code, 2 runs (40 to 70 atoms): 18 to 22 s each on one H200.", "r²SCAN transmission in our DFT code (140 atoms): 70 s on one H100.", "PBEsol transmission in our DFT code, 2 runs (140 atoms): 47 to 189 s each on one H200.", "LAK transmission in our DFT code (140 atoms): 78 s on one H200.", "PBEsol+SOC transmission in our DFT code (140 atoms): 203 s on one H100.", "PBEsol+SOC transmission in our DFT code (140 atoms): 982 s on one H200."]}